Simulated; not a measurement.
{"formula": "Sr5Sn2", "space_group": "C2/c", "property": "plasma frequency and Fermi velocity", "method": {"name": "r²SCAN", "program": "The DFT code and BoltzTraP2 26.3.1", "known_error": "In our tests on 28 metals, its plasma frequencies missed the measured ones by 13% in the median and were mostly too high, most of all in the magnets Fe and FeSn, at 1.7 and 2.6 times the measured."}, "notes": ["BoltzTraP2 interpolated the bands from 288 irreducible k-points. The sums over the Fermi surface are at 300 K, without spin–orbit coupling. The plasma frequency is Drude's, unscreened. All electrons are taken to have one mean free path λ, which isn't calculated. Correlations that make electrons heavier are left out."], "caution": "Some of these results are doubtful; see the notes after them.", "values": {"plasma_frequency_eV": 0.66, "rms_fermi_velocity_1e5_m_per_s": 1.57, "resistivity_times_mean_free_path_1e-16_ohm_m2": 206, "lowest_plasma_frequency_eV": 0.6, "highest_plasma_frequency_eV": 0.73, "resistivity_times_mean_free_path_along_best_axis_1e-16_ohm_m2": 186, "resistivity_times_mean_free_path_along_worst_axis_1e-16_ohm_m2": 239}, "structure": {"cell": {"a": 18.162, "b": 7.71, "c": 8.508, "beta": 95.51}, "sites": [["Sr", "4e", 0, 0.0603, 0.25], ["Sr", "8f", 0.0893, 0.3656, 0.9297], ["Sr", "8f", 0.2238, 0.0532, 0.3112], ["Sn", "8f", 0.1062, 0.2257, 0.5591]], "relaxed_in": "r²SCAN", "starting_structure": "a calculated one from the Alexandria database"}, "ground_state": {"method": "r²SCAN", "program": "dft", "energy_above_hull_meV_per_atom": 54, "magnetic_order": "none"}, "notes_on_the_results": {"notes": ["The plasma frequency is 0.73 eV along b, 0.64 at 12° from the normal to the bc plane and 0.60 at 12° from c, with a root mean square of 0.66. On their own k-mesh, these sums have 0.29 states per eV and atom at the Fermi level.", "The resistivity times λ is 186 × 10⁻¹⁶ Ω m² at 10° from the normal to the bc plane, 200 along b and 239 at 10° from c, with a harmonic mean of 206.", "In this method it has few carriers, whose number rests on a slight overlap of the bands, so these figures are only rough."]}, "run_times": {"this_property": ["r²SCAN single point with band energies, 5 runs (14 atoms, 90 k-points): from 10 s (bands at 37 k-points) to 61 s (bands at 320 k-points) on 16 vCPUs, summing to 2.8 min.", "BoltzTraP2, band interpolation and Boltzmann transport, 3 runs (14 atoms, 6 bands): from 2 s (37 irreducible k-points) to 4 s (288 irreducible k-points) on 4 vCPUs (Intel Xeon), summing to 8 s.", "Together these used 45 vCPU-minutes."]}}